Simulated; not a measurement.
{"material": "amorphous SiO₂/largely crystalline HfO₂ with an oxide layer of 75% Sr and 25% Nd", "family": "dipole layers between amorphous silica and largely crystalline hafnia", "design": {"dopant": "Nd", "codopant": "Sr", "share": 75}, "added_cations_1e14_per_cm2": {"Nd": 1.81, "Sr": 5.44}, "method": "Learned potentials made this structure. NEP89 quenched the two films, and PET-MAD relaxed them, and then, with every mass set to 25 u, melted the middle of the stack at 5000 K, held it at 3200 K for 4.5 ps, cooled it to 1400 K in 9 ps and then to 100 K, and relaxed it. r²SCAN in our DFT code at 500 eV (PAW, Γ point, dipole correction) then relaxed it for up to 12 steps, towards 0.12 eV/Å. Atoms tagged 0 stayed where the potentials put them, and those tagged 2 moved as one body. The undoped stacks' and crystalline oxides' values were calculated beforehand in our DFT code, with the same PAW files. A threshold shift is the vacuum step of a blank, which is the same stack with a layer of HfO₂, less this stack's. The learned potential is poor for open 4f shells, so it melted La in place of Nd, and only the DFT relaxation tells the two apart. There Nd is trivalent, with its 4f electrons held in the core, so their levels are left out of the gap.", "check_against_measurements": "This method missed its check: for six elements, differences between mean shifts were 0.32 V off, where 0.25 was allowed and predicting no change gives 0.44. That supports a large change's direction, and not its size. The other quantities are unchecked. No measured shift was compared for Nd. Measured with Sr alone, in other stacks: the most negative of five caps of unknown dose (Kirsch et al., Applied Physics Letters, 2008), whose shifts were 0.25 to 0.6 V in size (Sivasubramani et al., VLSI Symposium 2007).", "limits": "There is no silicon channel, gate metal or fixed charge, and the layer was put at the interface by hand. The potentials have no explicit long-range electrostatics. PET-MAD's energies favour large dipoles more than r²SCAN's do, so it probably exaggerates differences between layers. The slab's free faces can set its gap. The melt's height is fixed by an assumed volume for each oxide, which the added thickness mostly repeats.", "note": "This is one small glass. Its step scatters from glass to glass by 0.6 to 1.2 V, depending on the layer, so only the mean of many is a prediction. A state's shares are as our DFT code divides it among the atoms, and another division would give other shares.", "caution": "Some of these results are doubtful; see the notes after them.", "zero_of_the_shifts": "The blank only adds HfO₂ to HfO₂, which should shift nothing, yet its vacuum step lies 0.26 ± 0.05 V from that of the stack with no layer, for an unknown cause. So the zero of these shifts is unsure by about that much, and those from the blank were mostly more negative than the measured ones.", "threshold_shift_of_all_cells_V": {"mean": -0.955, "standard_error": 0.083, "cells": 128, "mean_from_the_stack_with_no_layer": -0.69}, "r2SCAN": {"vacuum_step_hafnia_less_silica_eV": -0.775, "slab_gap_eV": 4.388, "highest_filled_state_shares": {"O": 0.94, "Si": 0.03, "Hf": 0.0, "Nd": 0.01, "Sr": 0.01}, "lowest_empty_state_shares": {"O": 0.5, "Si": 0.03, "Hf": 0.33, "Nd": 0.02, "Sr": 0.12}, "threshold_shift_V": -0.726, "largest_force_left_eV_per_angstrom": 0.095, "dopants": {"Nd": {"effective_coordination_number": 5.64, "oxygen_bond_angstrom": 2.4, "share_of_its_oxygens_on_Si": 0.6, "share_of_its_oxygens_on_Hf": 0.4}, "Sr": {"effective_coordination_number": 4.96, "oxygen_bond_angstrom": 2.476, "share_of_its_oxygens_on_Si": 0.67, "share_of_its_oxygens_on_Hf": 0.44}}, "Si_O_Si_bridges": 39, "oxygens_on_one_Si": 18, "O_O_bonds": 0}, "structure_from_the_learned_potentials": {"cell_angstrom": [10.5, 10.5, 29.0], "elements": "O Si O O O O Si O O O Si O O O Si O O Si O Si O Si O O O Si O Si Si O Si Si O O O O Si O O O O O Si O O O O O Si Si Si Si O O O O O O O O Si O O Si Si Si O O Si O Si O O Hf O Hf Hf Hf Hf O Hf O Hf Hf O O Hf O Hf O Hf O Hf O O Hf O O O Hf O Hf O O O O O O O O O O Hf O O O O O O O O O O O Hf Hf Hf O Hf O O Hf O O O O Hf O Hf O Hf O O O O O O Nd O O O O Sr Sr Sr Nd Sr O O Sr Sr", "tags": "01010000100110100100010101110100001000111101111011010101101111101001001111221122122112121211222211111221222112212122211112221221111212111222212111111111111111111", "positions_angstrom": [[2.121, 7.28, 5.112], [6.736, 8.747, 9.813], [10.264, 1.556, 7.847], [0.177, 2.229, 16.22], [2.691, 8.242, 7.601], [8.355, 8.876, 6.666], [4.831, 10.38, 5.996], [0.05, 10.174, 5.886], [8.888, 2.997, 13.989], [6.27, 8.581, 8.234], [0.687, 0.964, 6.623], [8.774, 7.714, 12.256], [1.535, 2.696, 9.721], [10.127, 7.461, 5.483], [9.573, 6.352, 12.628], [0.096, 8.623, 7.899], [5.405, 4.219, 6.262], [6.111, 5.676, 9.907], [1.073, 3.748, 7.452], [0.381, 2.865, 8.606], [3.674, 9.359, 5.417], [9.219, 9.153, 11.562], [3.021, 3.514, 5.589], [2.771, 7.704, 11.683], [0.8, 4.905, 5.128], [2.806, 6.478, 15.927], [3.816, 4.76, 13.268], [7.547, 2.806, 13.121], [0.868, 6.426, 5.696], [7.353, 4.661, 9.781], [1.425, 3.586, 5.876], [3.498, 0.993, 8.218], [4.831, 1.484, 5.522], [4.603, 10.494, 7.588], [7.949, 2.75, 11.503], [6.742, 6.724, 6.505], [9.913, 8.779, 6.437], [4.023, 2.496, 7.82], [3.245, 0.724, 9.779], [9.77, 4.412, 18.205], [9.229, 10.32, 12.648], [0.28, 8.928, 11.072], [6.857, 8.356, 6.748], [1.367, 3.54, 13.408], [0.602, 6.477, 12.052], [9.685, 3.569, 9.512], [5.173, 5.259, 11.204], [1.055, 6.288, 7.314], [7.859, 0.88, 19.177], [2.681, 3.976, 14.237], [1.317, 7.613, 8.204], [5.353, 5.169, 12.88], [0.813, 2.128, 5.473], [6.56, 7.17, 10.301], [2.126, 0.716, 7.366], [3.12, 7.91, 15.213], [6.676, 1.596, 13.661], [6.137, 9.443, 5.752], [8.269, 9.21, 10.202], [1.396, 7.028, 9.682], [1.293, 7.695, 11.19], [3.466, 2.7, 11.404], [1.295, 10.395, 15.598], [5.452, 5.758, 6.875], [8.566, 3.999, 10.624], [3.242, 7.932, 6.084], [4.287, 6.706, 6.268], [5.745, 9.652, 10.655], [4.372, 2.923, 6.277], [5.309, 5.519, 8.482], [2.364, 1.731, 10.783], [4.203, 5.922, 16.497], [5.769, 9.176, 18.085], [8.058, 5.81, 18.477], [2.589, 3.373, 21.867], [4.339, 4.787, 22.353], [4.43, 5.412, 18.479], [9.587, 3.101, 19.792], [4.339, 10.034, 22.366], [6.093, 5.899, 22.073], [5.941, 8.138, 19.671], [9.588, 3.369, 21.871], [0.839, 4.785, 22.353], [2.54, 8.601, 19.78], [6.414, 1.233, 18.498], [2.588, 0.647, 22.07], [9.738, 8.574, 19.568], [4.338, 8.66, 23.838], [0.698, 0.94, 17.584], [7.835, 3.412, 23.826], [4.383, 0.288, 18.383], [4.403, 4.4, 20.257], [9.59, 2.118, 23.455], [2.588, 8.621, 21.883], [4.335, 3.415, 23.824], [0.84, 10.033, 22.366], [5.738, 6.533, 13.596], [8.029, 9.964, 19.954], [1.682, 6.756, 17.073], [0.841, 5.713, 18.654], [2.809, 9.482, 18.016], [7.841, 4.785, 22.356], [0.838, 6.219, 23.884], [4.608, 0.409, 16.371], [4.339, 0.976, 23.883], [6.086, 3.375, 21.869], [6.086, 8.622, 21.883], [0.786, 4.45, 20.277], [7.822, 4.512, 20.069], [0.84, 0.975, 23.885], [0.842, 3.414, 23.824], [6.147, 6.52, 18.345], [2.589, 7.366, 23.462], [4.03, 7.128, 19.584], [7.844, 6.219, 23.886], [9.589, 0.642, 22.075], [6.091, 0.647, 22.072], [0.861, 9.755, 20.272], [5.704, 3.876, 18.055], [9.102, 1.512, 18.345], [10.16, 9.632, 17.88], [9.59, 5.897, 22.068], [9.587, 8.618, 21.881], [4.339, 6.22, 23.882], [5.994, 2.974, 19.815], [7.838, 10.032, 22.368], [6.089, 2.123, 23.453], [2.653, 1.588, 18.049], [2.555, 2.923, 19.667], [3.925, 10.254, 13.602], [4.318, 1.855, 19.883], [2.59, 2.124, 23.452], [4.341, 9.673, 20.235], [2.588, 5.899, 22.068], [0.97, 7.259, 19.869], [0.748, 1.999, 19.533], [3.233, 9.957, 15.347], [7.839, 0.974, 23.888], [9.59, 7.365, 23.462], [0.839, 8.66, 23.838], [6.091, 7.368, 23.464], [9.712, 6.981, 18.083], [7.834, 8.659, 23.84], [7.933, 7.46, 19.793], [2.531, 4.514, 18.36], [6.473, 4.072, 13.285], [3.424, 2.876, 15.08], [9.798, 4.34, 15.608], [7.888, 5.486, 16.505], [1.414, 0.983, 11.789], [7.826, 2.021, 20.364], [9.628, 6.242, 14.224], [0.043, 8.22, 15.973], [5.188, 1.122, 11.874], [5.601, 2.518, 15.786], [0.286, 1.339, 13.696], [6.204, 7.102, 15.891], [9.034, 5.069, 11.755], [2.071, 5.301, 15.077], [2.458, 4.852, 11.162], [4.764, 8.343, 12.399]]}, "structure_after_r2SCAN": {"cell_angstrom": [10.5, 10.5, 29.0], "elements": "O Si O O O O Si O O O Si O O O Si O O Si O Si O Si O O O Si O Si Si O Si Si O O O O Si O O O O O Si O O O O O Si Si Si Si O O O O O O O O Si O O Si Si Si O O Si O Si O O Hf O Hf Hf Hf Hf O Hf O Hf Hf O O Hf O Hf O Hf O Hf O O Hf O O O Hf O Hf O O O O O O O O O O Hf O O O O O O O O O O O Hf Hf Hf O Hf O O Hf O O O O Hf O Hf O Hf O O O O O O Nd O O O O Sr Sr Sr Nd Sr O O Sr Sr", "tags": "01010000100110100100010101110100001000111101111011010101101111101001001111221122122112121211222211111221222112212122211112221221111212111222212111111111111111111", "positions_angstrom": [[2.121, 7.28, 5.112], [6.72, 8.649, 9.822], [10.264, 1.556, 7.847], [0.431, 1.69, 15.944], [2.691, 8.242, 7.601], [8.355, 8.876, 6.666], [4.831, 10.38, 5.996], [0.05, 10.174, 5.886], [8.98, 2.589, 13.788], [6.27, 8.581, 8.234], [0.687, 0.964, 6.623], [8.749, 7.532, 12.287], [1.508, 2.633, 9.733], [10.127, 7.461, 5.483], [9.534, 6.137, 12.567], [0.096, 8.623, 7.899], [5.405, 4.219, 6.262], [6.127, 5.557, 9.885], [1.073, 3.748, 7.452], [0.381, 2.865, 8.606], [3.674, 9.359, 5.417], [9.193, 8.972, 11.59], [3.021, 3.514, 5.589], [2.684, 7.446, 11.861], [0.8, 4.905, 5.128], [3.233, 5.973, 15.88], [3.859, 4.572, 13.254], [7.644, 2.387, 12.897], [0.868, 6.426, 5.696], [7.33, 4.512, 9.701], [1.425, 3.586, 5.876], [3.498, 0.993, 8.218], [4.831, 1.484, 5.522], [4.603, 10.494, 7.588], [8.05, 2.497, 11.292], [6.742, 6.724, 6.505], [9.913, 8.779, 6.437], [4.023, 2.496, 7.82], [3.272, 0.693, 9.761], [10.188, 3.708, 17.864], [9.252, 10.117, 12.687], [0.254, 8.747, 11.107], [6.857, 8.356, 6.748], [1.383, 3.268, 13.464], [0.489, 6.213, 11.825], [9.717, 3.627, 9.462], [5.183, 5.108, 11.164], [1.055, 6.288, 7.314], [8.275, 0.14, 18.886], [2.81, 3.593, 14.154], [1.317, 7.613, 8.204], [5.435, 4.816, 12.821], [0.813, 2.128, 5.473], [6.592, 7.046, 10.266], [2.126, 0.716, 7.366], [3.268, 7.353, 15.038], [6.817, 1.134, 13.392], [6.137, 9.443, 5.752], [8.253, 9.084, 10.234], [1.52, 7.024, 9.657], [1.271, 7.522, 11.199], [3.443, 2.641, 11.405], [1.513, 9.848, 15.364], [5.452, 5.758, 6.875], [8.54, 3.862, 10.556], [3.242, 7.932, 6.084], [4.287, 6.706, 6.268], [5.69, 9.464, 10.696], [4.372, 2.923, 6.277], [5.309, 5.519, 8.482], [2.367, 1.666, 10.76], [4.684, 5.36, 16.182], [6.224, 8.426, 17.738], [8.506, 5.086, 18.167], [3.03, 2.592, 21.509], [4.781, 4.006, 21.995], [4.853, 4.703, 18.165], [9.984, 2.378, 19.449], [4.78, 9.253, 22.008], [6.535, 5.118, 21.714], [6.38, 7.401, 19.354], [10.029, 2.588, 21.513], [1.28, 4.004, 21.995], [2.964, 7.783, 19.35], [6.834, 0.489, 18.22], [3.03, -0.134, 21.712], [10.194, 7.828, 19.236], [4.779, 7.879, 23.48], [0.978, 0.321, 17.255], [8.276, 2.631, 23.467], [4.842, -0.43, 18.083], [4.845, 3.649, 19.913], [10.031, 1.337, 23.097], [3.03, 7.84, 21.525], [4.777, 2.634, 23.466], [1.282, 9.252, 22.008], [5.987, 6.129, 13.514], [8.458, 9.22, 19.64], [2.444, 6.318, 17.271], [1.288, 4.975, 18.364], [3.312, 8.777, 17.614], [8.282, 4.004, 21.998], [1.28, 5.438, 23.526], [5.028, -0.18, 16.103], [4.781, 0.195, 23.525], [6.528, 2.594, 21.511], [6.528, 7.841, 21.525], [1.215, 3.682, 19.926], [8.237, 3.757, 19.726], [1.281, 0.194, 23.526], [1.283, 2.632, 23.465], [6.585, 5.778, 18.091], [3.031, 6.585, 23.104], [4.504, 6.371, 19.335], [8.286, 5.438, 23.528], [10.03, -0.139, 21.717], [6.533, -0.134, 21.714], [1.342, 8.984, 19.898], [6.108, 3.16, 17.725], [9.471, 0.807, 18.014], [10.547, 8.944, 17.576], [10.032, 5.116, 21.71], [10.029, 7.837, 21.523], [4.78, 5.439, 23.524], [6.412, 2.234, 19.474], [8.279, 9.251, 22.01], [6.531, 1.342, 23.095], [2.991, 0.857, 17.686], [2.952, 2.164, 19.305], [4.046, 9.722, 13.533], [4.719, 1.116, 19.531], [3.031, 1.342, 23.094], [4.752, 8.901, 19.874], [3.029, 5.118, 21.71], [1.333, 6.474, 19.645], [1.127, 1.255, 19.224], [3.471, 9.394, 15.297], [8.281, 0.193, 23.53], [10.032, 6.584, 23.104], [1.281, 7.879, 23.48], [6.532, 6.587, 23.106], [10.204, 6.242, 17.682], [8.276, 7.878, 23.481], [8.407, 6.724, 19.441], [2.969, 3.766, 18.026], [6.443, 3.58, 13.083], [3.66, 2.394, 14.715], [10.104, 3.848, 15.303], [8.215, 4.791, 16.232], [1.534, 0.769, 11.736], [8.256, 1.273, 20.069], [9.759, 5.96, 14.143], [0.54, 7.553, 15.697], [4.941, 0.823, 12.015], [5.841, 1.99, 15.519], [0.407, 0.914, 13.65], [6.742, 6.652, 15.713], [8.859, 4.886, 11.772], [2.247, 4.803, 15.247], [2.52, 4.786, 11.113], [4.863, 7.889, 12.309]]}, "notes_on_the_results": {"known_limit": "Where our DFT code holds a lanthanide's 4f shell in the core, it uses pslibrary's PAW files with an added f projector. That projector was set by agreement with VASP, so a repeat in VASP isn't wholly independent. "}, "run_times": ["melt and quench of 2 cells with the learned potential PET-MAD, 64 runs (161 atoms): 1,930 to 5,712 s each on 4 vCPUs (AMD EPYC, Intel Xeon).", "r²SCAN relaxation in our DFT code, 128 runs (161 atoms): 146 to 1,354 s each on 16 vCPUs (AMD EPYC, Intel Xeon).", "HSE06 single point in our DFT code, 4 runs (161 atoms): 535 to 1,103 s each on 16 vCPUs (AMD EPYC, Intel Xeon)."]}